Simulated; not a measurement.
{"formula": "Ti2Rh2SbAs", "space_group": "Pm", "property": "point defect", "of": {"defect": "Ti vacancy", "site": ["Ti", "1b", 0.6268, 0.5, 0.8768]}, "method": {"name": "HSE06 supercell at one k-point, with the atoms held where r²SCAN left them after a search in PBEsol, and corrected for its size", "program": "VASP 6.6.1, with our DFT code for the band gap and the permittivities, and pydefect 0.10.1 for the correction"}, "notes": ["Each charge's spin was chosen at a k-point that splits degenerate levels, and in PBEsol unless another came close there, so a higher one may be the true one."], "caution": "Some of these results are doubtful; see the notes after them.", "structure": {"cell": {"a": 10.365, "b": 4.228, "c": 10.377, "beta": 109.5}, "sites": [["Ti", "1a", 0, 0, 0], ["Ti", "1a", 0.242, 0, 0.7521], ["Ti", "1a", 0.4932, 0, 0.4865], ["Ti", "1a", 0.7484, 0, 0.2462], ["Ti", "1b", 0.1203, 0.5, 0.363], ["Ti", "1b", 0.3678, 0.5, 0.1224], ["Ti", "1b", 0.6268, 0.5, 0.8768], ["Ti", "1b", 0.8684, 0.5, 0.6208], ["Rh", "1a", 0.2417, 0, 0.9986], ["Rh", "1a", 0.4967, 0, 0.7472], ["Rh", "1a", 0.7386, 0, 0.4892], ["Rh", "1a", 0.9984, 0, 0.2416], ["Rh", "1b", 0.1186, 0.5, 0.6287], ["Rh", "1b", 0.3684, 0.5, 0.3623], ["Rh", "1b", 0.6286, 0.5, 0.1279], ["Rh", "1b", 0.8779, 0.5, 0.8781], ["Sb", "1a", 0.4963, 0, 0.9988], ["Sb", "1a", 0.7474, 0, 0.7461], ["Sb", "1a", 0.9955, 0, 0.4949], ["Sb", "1b", 0.3691, 0.5, 0.6189], ["As", "1a", 0.2455, 0, 0.2447], ["As", "1b", 0.1212, 0.5, 0.8745], ["As", "1b", 0.6196, 0.5, 0.3692], ["As", "1b", 0.8733, 0.5, 0.1222]], "relaxed_in": "r²SCAN", "starting_structure": "a calculated one from the Open Quantum Materials Database"}, "values": {"host_band_gap_eV": 1.5, "stable_charges": [2, 1, 0, -2, -3, -4], "further_charges_may_be_stable": true, "transition_levels": [{"charges": "+2/+1", "above_valence_band_eV": 0.3, "below_conduction_band_eV": 1.19}, {"charges": "+1/0", "above_valence_band_eV": 0.36, "below_conduction_band_eV": 1.13}, {"charges": "0/-2", "above_valence_band_eV": 0.43, "below_conduction_band_eV": 1.07}, {"charges": "-2/-3", "above_valence_band_eV": 0.5, "below_conduction_band_eV": 1.0}, {"charges": "-3/-4", "above_valence_band_eV": 0.53, "below_conduction_band_eV": 0.96}]}, "ground_state": {"method": "r²SCAN", "program": "our DFT code", "energy_above_hull_meV_per_atom": 18, "magnetic_order": "none"}, "notes_on_the_results": {"notes": ["Charges from +2 to −4 were calculated, in a supercell of 72 atoms whose images lie 10.4 Å apart. There, at one mean-value k-point, away from Γ, VASP relaxed 21 defect structures with PBEsol, and then, with r²SCAN, the best at each charge that the defect held. A relaxation stops, often at its first step in the second functional, once it is predicted to gain under 4 meV more in the first or 8 meV in the second, and that gain is counted. One that runs out of steps may have up to 50 meV left. The size correction (after Kumagai and Oba) uses a static permittivity of 25 to 26 by axis. Of three sites it is on the one that is lowest at a charge of 0, by 0.00 and 0.06 eV in PBEsol. Its other charges were started only there, and on another site its levels may differ. Of the eight sites that Ti has, only three were calculated.", "VASP then ran HSE06 on seven of the defect's structures and on the perfect cell, with the atoms held. Those are the states that were stable in r²SCAN or might become so, and the hybrid hasn't tested any other charge. The valence-band top is the perfect cell's highest level, moved by r²SCAN's step from its k-point to the true top, and the gap of 1.5 eV is HSE06's by our DFT code. These values leave out spin–orbit coupling, which narrows the ground state's gap by 0.04 eV.", "As the Fermi level rises through the gap, the defect's charge seems to go from +2 to +1, then 0, then −2, then −3, then −4. (+2/+1) lies 0.30 eV above the valence-band top and 1.19 eV below the conduction-band bottom. (+1/0) lies 0.36 eV above the valence-band top and 1.13 eV below the conduction-band bottom. (0/−2) lies 0.43 eV above the valence-band top and 1.07 eV below the conduction-band bottom. It takes more than one electron at once, but there the charge −1 lies 0.01 eV higher, so near that a negative U isn't shown. (−2/−3) lies 0.50 eV above the valence-band top and 1.00 eV below the conduction-band bottom. (−3/−4) lies 0.53 eV above the valence-band top and 0.96 eV below the conduction-band bottom.", "Counting from the valence-band top, the study from r²SCAN's energies, in the same gap, has (+2/+1) at 0.31 eV; (+1/0) at 0.39 eV; (0/−1) at 0.44 eV; (−1/−2) at 0.48 eV; (−2/−3) at 0.55 eV; (−3/−4) at 0.62 eV.", "At a charge of 0, with two unpaired electrons and 43% of the atoms' spin on three Rh and one Ti, its 4 nearest Rh (at first 2.60 to 2.62 Å away) move by under 0.05 Å on average, its nearest As (at first 2.94 Å away) moves about 0.05 Å outwards, and its 5 nearest Sb (at first 3.00 to 3.09 Å away) move by under 0.05 Å on average. At a charge of +1, with one unpaired electron and 32% of the atoms' spin on one Rh, its 4 nearest Rh (at first 2.60 to 2.62 Å away) move about 0.05 Å inwards, its nearest As (at first 2.94 Å away) moves about 0.05 Å outwards, and its 5 nearest Sb (at first 3.00 to 3.09 Å away) move about 0.05 Å outwards. At a charge of −2, with two unpaired electrons, its 4 nearest Rh (at first 2.60 to 2.62 Å away) move about 0.1 Å outwards, its nearest As (at first 2.94 Å away) moves by under 0.05 Å on average, and its 5 nearest Sb (at first 3.00 to 3.09 Å away) move about 0.1 Å inwards. At a charge of +2, its 4 nearest Rh (at first 2.60 to 2.62 Å away) move about 0.1 Å inwards, its nearest As (at first 2.94 Å away) moves about 0.1 Å outwards, and its 5 nearest Sb (at first 3.00 to 3.09 Å away) move about 0.05 Å outwards. At a charge of −3, with one unpaired electron and 46% of the atoms' spin on three Ti and two Rh, its 4 nearest Rh (at first 2.60 to 2.62 Å away) move about 0.15 Å outwards, its nearest As (at first 2.94 Å away) moves by under 0.05 Å on average, and its 5 nearest Sb (at first 3.00 to 3.09 Å away) move about 0.1 Å inwards.", "The study in r²SCAN has these doubts, which the hybrid hasn't tested. A separate search, for the crystal's doping limits, found this defect lower, with a formation energy at the valence-band top of 1.18 eV at a charge of +2, though perhaps on another site. So a stable charge or a level may be missing or wrong here.", "In r²SCAN another spin lay about as low at a charge of 0, −1 and −2. The hybrid wasn't run with that spin, so such a charge may be more stable than it seems here.", "The charges +1 and −3 are stable by 0.03 eV at most, which is within this method's error, so they may not all be stable.", "The remaining notes are on the crystal's structure and ground state.", "Without spin–orbit coupling, a narrow gap in r²SCAN of a compound of Sb, Te, Hg or Tl can be too wide as well as too narrow."], "on_the_method": {"known_error": "This sort of defect wasn't checked systematically, but donors' levels deeper than 0.1 eV were 0.3 eV from measured ones on average, and anion vacancies' 0.5 eV."}}, "run_times": {"this_property": ["Our DFT code, r²SCAN single point (24 atoms, 24 k-points): 48 s on 4 vCPUs (Intel Xeon).", "Our DFT code, HSE06 single point with band energies (24 atoms, 48 k-points, bands at 3 k-points): 10 min on 32 vCPUs (Intel Xeon).", "Our DFT code, r²SCAN single point with band energies (24 atoms, 48 k-points, bands at 4 k-points): 10 s on 16 vCPUs (AMD EPYC).", "Our DFT code, r²SCAN DFPT Γ-point phonons, permittivity and Born charges with their ground state (24 atoms, 60 k-points, further k-points of its own for the field's response): 14 min on 16 vCPUs (Intel Xeon).", "pydefect, finite-size charge corrections, 30 runs: 2 to 4 s each on 4 vCPUs, summing to 65 s.", "Its runs, timed or not, include those on the perfect crystal, and the semilocal search for the defect's structures."]}}